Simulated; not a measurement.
{"formula": "YBiO4", "space_group": "I4_1/a", "property": "Bader charges", "method": {"name": "r²SCAN, with Bader's analysis of the density", "program": "our DFT code", "known_error": "In our tests on over 100 crystals, our DFT code's and VASP's mean charges of an element differed by 0.01 e in the median, and by about 0.3 e at most, in perchlorates, where our DFT code's match a calculation with all the electrons."}, "notes": ["A Bader charge is not an oxidation state: in a salt it's usually smaller, and in an alloy it also counts how the atoms share the space.", "Our own script averages the atoms' charges, and gives any maximum of the density on a bond between two like atoms of a non-metal or metalloid to those atoms.", "The values leave out spin–orbit coupling.", "The remaining notes are on the crystal's structure and ground state.", "The gap in r²SCAN is typically 20 to 30% too narrow, by our tests."], "caution": "The crystal's structure or ground state is in some doubt; see the notes after the results.", "structure": {"origin_choice": 2, "cell": {"a": 5.327, "c": 11.164}, "sites": [["Y", "4a", 0, 0.25, 0.125], ["Bi", "4b", 0, 0.25, 0.625], ["O", "16f", 0.1994, 0.0063, 0.2799]], "relaxed_in": "r²SCAN", "starting_structure": "a calculated one from the Alexandria database"}, "values": {"mean_charges_e": {"Y": 2.3, "Bi": 2.54, "O": -1.21}, "mean_basin_volumes_Å3": {"Y": 11.9, "Bi": 13.5, "O": 13.4}}, "ground_state": {"method": "r²SCAN", "program": "our DFT code", "energy_above_hull_meV_per_atom": 8, "magnetic_order": "none"}, "notes_on_the_results": {"notes": ["The remaining notes are on the crystal's structure and ground state.", "The crystal lies 8 meV per atom above another structure of this formula, one built by analogy with a form of YTaO₄, in space group P2/c."]}, "run_times": {"this_property": ["Our DFT code, r²SCAN single point with Bader charges (12 atoms, 245 k-points): 12 s on 4 vCPUs (AMD EPYC)."]}}